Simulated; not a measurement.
{"formula": "Ba3SrCa12", "space_group": "P4/mmm", "property": "Bader charges", "method": {"name": "r²SCAN, with Bader's analysis of the density", "program": "our DFT code", "known_error": "In our tests on over 100 crystals, our DFT code's and VASP's mean charges of an element differed by 0.01 e in the median, and by about 0.3 e at most, in perchlorates, where our DFT code's match a calculation with all the electrons."}, "notes": ["Sites are numbered by element in the order of the structure's list, and are given only where an element's atoms differ by 0.05 e or more.", "A Bader charge is not an oxidation state: in a salt it's usually smaller, and in an alloy it also counts how the atoms share the space.", "Our own script averages the atoms' charges, and gives any maximum of the density on a bond between two like atoms of a non-metal or metalloid to those atoms.", "Electrons between the atoms, as in an electride, count as an atom's unless the density has a maximum there."], "caution": "The crystal's structure or ground state is in some doubt; see the notes after the results.", "structure": {"cell": {"a": 5.754, "c": 23.216}, "sites": [["Ba", "1a", 0, 0, 0], ["Ba", "2g", 0, 0, 0.2528], ["Sr", "1b", 0, 0, 0.5], ["Ca", "1c", 0.5, 0.5, 0], ["Ca", "1d", 0.5, 0.5, 0.5], ["Ca", "2h", 0.5, 0.5, 0.2527], ["Ca", "4i", 0, 0.5, 0.1263], ["Ca", "4i", 0, 0.5, 0.3788]], "relaxed_in": "r²SCAN", "starting_structure": "a calculated one from the Alexandria database"}, "values": {"mean_charges_e": {"Ba": 0.63, "Sr": 0.89, "Ca": -0.23}, "charges_of_unlike_sites_e": {"Ca1": -0.19, "Ca2": -0.43, "Ca3": -0.2, "Ca4": -0.18, "Ca5": -0.26}, "mean_basin_volumes_Å3": {"Ba": 42.7, "Sr": 32.2, "Ca": 50.7}}, "ground_state": {"method": "r²SCAN", "program": "our DFT code", "energy_above_hull_meV_per_atom": 38, "magnetic_order": "ferromagnetic", "kind_of_order_is_decided_in_this_method": false}, "notes_on_the_results": {"notes": ["The remaining notes are on the crystal's structure and ground state.", "The magnetic order is undecided, since the lowest states are too close to rank with confidence. DFT often gives a metal weak moments that the real one lacks, so this one's may not be real."]}, "run_times": {"this_property": ["Our DFT code, r²SCAN single point with Bader charges (16 atoms, 256 k-points, spin-polarised): 2.5 min on 16 vCPUs (AMD EPYC)."]}}